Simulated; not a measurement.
{"formula": "CoTe2", "space_group": "Pnnm", "property": "magnetic ground state among collinear orders", "method": {"name": "r²SCAN", "program": "dft", "known_error": "On metals of V to Ni other than oxides and halides in our tests, it told rightly whether a magnet has a net moment or is an antiferromagnet in 82 of 96, made strong magnets' net moments 14% too large on average, and gave moments to 13 of 22 that have no magnetic order."}, "notes": ["The moments are spins alone, and a site's is that within a sphere whose radius is about 0.4 of its atom's shortest bond.", "The values with spin–orbit coupling rest on a further run, with no atom moved and the spins started along c. All the others leave it out.", "The polarisation is averaged over about 0.1 eV.", "r²SCAN can give a metal moments that are too large, or that the real one lacks, and can choose the wrong order."], "caution": "Some of these results are doubtful; see the notes after them.", "values": {"magnetic_order": "ferromagnetic", "kind_of_order_is_decided_in_this_method": true, "net_moment_μB_per_formula_unit": 1.0, "magnetisation_T": 0.17, "site_moments_μB": {"Co": 1.17, "Te": -0.04}, "spin_polarisation_at_fermi_level_percent": 100, "whole_band_gap_of_the_insulating_spin_eV": 0.9, "with_spin_orbit": {"sizes_of_spin_moments_μB": {"Co": 1.17}, "net_spin_moment_μB_per_formula_unit": 1.0}, "without_it_on_the_same_k_points": {"sizes_of_spin_moments_μB": {"Co": 1.17}, "net_spin_moment_μB_per_formula_unit": 1.0}, "list_of_orders": [{"order": "parallel spins", "energy_meV_per_magnetic_atom": 0}, {"order": "spins opposed in half of the Co–Co pairs at 3.94 Å, 1/4 at 4.60 Å and none at 6.40 Å", "energy_meV_per_magnetic_atom": 71}, {"order": "spins opposed in none of the Co–Co pairs at 3.94 Å, half at 4.60 Å and all at 6.40 Å", "energy_meV_per_magnetic_atom": 82}, {"order": "spins opposed in all of the Co–Co pairs at 3.94 Å, half at 4.60 Å and all at 6.40 Å", "energy_meV_per_magnetic_atom": 86}]}, "structure": {"cell": {"a": 5.329, "b": 6.396, "c": 3.938}, "sites": [["Co", "2a", 0, 0, 0], ["Te", "4g", 0.2197, 0.3657, 0]], "relaxed_in": "r²SCAN", "starting_structure": "a measured one from the Crystallography Open Database"}, "measured": ["Measurements find no magnetic order, down to 1.8 K, by resistivity and heat capacity, on a single crystal (Siegfried et al., arXiv:2208.13334, 2022)."], "ground_state": {"method": "r²SCAN", "program": "dft", "energy_above_hull_meV_per_atom": 0}, "notes_on_the_results": {"notes": ["By their coarse meshes of k-points, the list's energies can be several meV off.", "This is the lowest state found from 16 collinear starts. The list's distances and energies, per Co, are from rougher runs with fewer k-points, on the structure relaxed from parallel spins. With the two compared states relaxed and with the full k-points, the best other state of short period (spins opposed in all of the pairs at 3.94 Å, half at 4.60 Å and none at 6.40 Å) lies 86 meV per Co higher. An order that turns over less often, as with two layers up and two down, lies closer to parallel spins, at +71 meV per Co in the rougher runs, but isn't counted as the best other state. The list leaves out further states, from +86 up.", "It is a half-metal, with its gap in the minority spin."]}}